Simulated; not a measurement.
{"formula": "ZnInGaTe2S2", "space_group": "C2", "property": "band gap", "method": {"name": "HSE06, without phonons or spin–orbit coupling, but for the values that name the coupling", "program": "dft", "known_error": "In our tests on 150 semiconductors to which it gave 1 to 4 eV, HSE06 missed the measured gap by 0.3 eV on average, and was up to about 1 eV too narrow in ionic ones."}, "notes": ["The change that spin–orbit coupling makes to the gap is from HSE06 made self-consistent with it.", "In our tests on 16 gaps under 4 eV, HSE06 with the coupling was 0.2 eV narrower than measured on average, and it can be 1 eV narrower in an ionic crystal.", "Coordinates of k are in the reciprocal axes of the conventional cell."], "structure": {"cell": {"a": 8.082, "b": 10.972, "c": 5.886, "beta": 133.28}, "sites": [["Zn", "2a", 0, 0, 0], ["In", "2a", 0, 0.5076, 0], ["Ga", "2b", 0, 0.7772, 0.5], ["Te", "4c", 0.2146, 0.1536, 0.4738], ["S", "4c", 0.2259, 0.8799, 0.9693]], "relaxed_in": "r²SCAN+rVV10", "starting_structure": "a calculated one from the Open Quantum Materials Database"}, "values": {"band_gap_eV": 1.81, "gap_type": "direct", "valence_top_at": "Γ", "conduction_bottom_at": "Γ", "least_direct_gap_eV": 1.81, "band_gap_with_spin_orbit_eV": 1.7, "least_direct_gap_with_spin_orbit_eV": 1.7}, "ground_state": {"method": "r²SCAN+rVV10", "program": "dft", "energy_above_hull_meV_per_atom": 62, "band_gap_eV": 1.35, "band_gap_with_spin_orbit_eV": 1.26, "magnetic_order": "none"}, "notes_on_the_results": {"notes": ["The conduction bands are as low at the zone-boundary point k = (1, 0, −0.5), to within 0.01 eV."]}, "run_times": {"this_property": ["HSE06 single point with band energies (7 atoms, 75 k-points, bands at 3 k-points): 17 s on 16 vCPUs (AMD EPYC).", "HSE06 single point (7 atoms, 16 k-points): 10 s on 16 vCPUs (AMD EPYC).", "HSE06+SOC single point (7 atoms, 16 k-points): 32 s on 16 vCPUs (AMD EPYC).", "Together these used 16 vCPU-minutes."]}}